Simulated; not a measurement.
{"formula": "Sc4Hf3TiN8", "space_group": "R-3m", "property": "optical response and colour of a metal", "method": {"name": "r²SCAN", "program": "dft", "known_error": "In our tests on 21 metals, its reflectance near 633 nm missed the measured one by 4 percentage points in the median, but by 19 to 28 in copper, TiN and AuAl₂, and in an earlier test by 38 in VN."}, "notes": ["The spectrum is that of independent particles, without local fields or spin–orbit coupling. The free electrons' damping isn't calculated, but taken as 0.1 eV. The transitions between bands are smeared by 0.1 eV, and their lifetimes, which would smooth peaks and dips, are left out.", "A reflectance is a flat surface's at normal incidence, and the colour is that of its mirror reflection in daylight. They and ε are means over polarisations. The film is free-standing and has that mean ε, and the sunlight is AM1.5G. The sphere is far smaller than the wavelength, and a value for a range is a mean over photon energy. The dip is the lowest clear local minimum from 390 to 750 nm, and its place is only rough.", "The lowest plasmon is taken as the first energy at which ε₁ rises through zero with an ε₂ under 2, or under 5 if that zero is sharp. The strongest peak of energy loss can lie far higher."], "structure": {"cell": {"a": 6.321, "c": 15.545}, "sites": [["Sc", "3a", 0, 0, 0], ["Sc", "9e", 0.5, 0, 0], ["Hf", "9d", 0.5, 0, 0.5], ["Ti", "3b", 0, 0, 0.5], ["N", "6c", 0, 0, 0.2485], ["N", "18h", 0.1653, 0.8347, 0.5811]], "relaxed_in": "r²SCAN", "starting_structure": "a calculated one from the Alexandria database"}, "values": {"unscreened_plasma_energy_of_free_electrons_eV": 5.74, "least_unscreened_plasma_energy_over_polarisations_eV": 5.65, "polarisation_of_plasmon_and_onset": "none, as they are those of the mean ε", "lowest_plasmon_eV": 2.37, "interband_onset_eV": null, "width_of_clear_window_above_plasmon_eV": 0.29, "reflectance_percent": {"450 nm": 13, "550 nm": 46, "633 nm": 78, "650 nm": 80}, "permittivity_at_633_nm": {"ε1": -4.4, "ε2": 1.5}, "dip_in_reflectance": {"wavelength_nm": 490, "reflectance_percent": 4}, "interband_ε2": {"0.5 eV": 7.7, "0.75 eV": 7.4, "1 eV": 6.4, "1.25 eV": 4.2, "1.5 eV": 2.6, "2 eV": 0.98, "3 eV": 2.4, "5 eV": 6.0}, "plasmonic_quality_−ε1/ε2_at_633_nm": 3.0, "colour_CIELAB": {"L*": 73, "a*": 27, "b*": 58, "C*": 64}, "sunlight_absorbed_by_an_opaque_piece_percent": 34, "daylight_through_a_10_nm_film_percent": 87, "width_of_hyperbolic_range_eV": 0.0, "absorption_of_a_small_sphere_in_water_um2_per_um3": {"400 to 700 nm": 40, "700 to 1350 nm": 5.3}, "mean_interband_ε2_from_800_to_2500_nm": 5.5}, "ground_state": {"method": "r²SCAN", "program": "dft", "energy_above_hull_meV_per_atom": 16, "magnetic_order": "none"}, "notes_on_the_results": {"notes": ["The free electrons' plasma energy is 5.74 eV (5.8 across c and 5.7 along c). With the transitions between bands, the lowest plasmon lies at 2.37 eV, where the mean ε₁ rises through zero and ε₂, with the free electrons' part, is 1.0. By axis, the lowest plasmons are: 2.37 eV across c and 2.38 eV along c.", "The mean ε₂ of the transitions between bands is already over 1 at 0.3 eV, the lowest energy that is looked at, so no onset is given. But it falls under 1 higher up. Counting only energies below 5 eV, it stays there longest from 1.99 eV, and that stretch ends at 2.65 eV. It stays under 1 from the plasmon up to 2.65 eV, which is a clear window of 0.29 eV.", "At 633 nm, depending on the polarisation, it reflects 79% across c and 75% along c, a contrast of 4 points.", "Between 0.5 and 5 eV, a small sphere of it in water absorbs with its most prominent peak at 2.04 eV, where its cross-section for each volume is 165 μm² per μm³ and ε is −3.4 + 1.2i. The sphere's plasmon needs ε₁ near −3.5 and a small ε₂."]}, "run_times": {"this_property": ["r²SCAN single point with independent-particle optics (16 atoms, 7×7×7 k-mesh, 188 bands, k·p interpolation between the k-points): 3.3 min on 4 vCPUs (AMD EPYC)."]}}